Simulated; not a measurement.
{"subject": "Diffusion of one Co adatom on two layers of pseudomorphic Pt on Ir(111)", "series": ["Adatoms on two layers of pseudomorphic Pt on Ir(111), in which the adatom changes", "Co adatoms on Ir(111), with a pseudomorphic cap beneath them, in which the cap changes"], "substrate": "The cell has Ir₄₈Pt₃₂ and one adatom, in 10.84 × 10.84 Å at 60°, and is 24.4 Å high. It was cut from the fcc crystal (a = 3.834 Å in r²SCAN+rVV10), with close-packed rows along x, and its lowest 32 atoms are held. The added element's arrangement is a chosen model, begun on the sites that continue the metal's own stacking, and wasn't compared with others, such as mixed, clustered or misfitted ones. The clean slab was relaxed in each semilocal method, also from one random shake, which found nothing lower by over 0.02 eV. No other reconstruction was tried, whatever the real face does.", "method": {"r²SCAN+rVV10": "Plane-wave PAW in the DFT code, with a cutoff of 570 eV (the middle of a smooth one), 3 × 3 k-points centred on Γ, Gaussian smearing of 0.15 eV extrapolated to zero, and a dipole correction. Spin is collinear, with a free moment. Each site and saddle is converged to 0.03 eV/Å on DFT's own forces, and each saddle's DFT curvature along its path is negative or nearly zero, unless a doubt says otherwise. Forces had an SCF tolerance of 1e-6 eV an atom, which is looser than the default. Each energy had the default, and the program's search for lower electronic states.", "PBEsol": "Converged in the same way at its own lattice constant (-0.1%), with a cutoff of 420 eV. Its points began at r²SCAN+rVV10's, and it had no search of its own for other sites or paths.", "RPBE": "Converged in the same way at its own lattice constant (+1.4%), with a cutoff of 420 eV. Its points began at r²SCAN+rVV10's, and it had no search of its own for other sites or paths.", "search": "The learned potential PET-OMat-S v1.0.0, corrected to this case's 13 r²SCAN+rVV10 points, proposed the structures. From 6 unlike places it found 2 sites and traced 1 path between sites, and 4 exchanges with one surface atom, of which DFT followed the lowest if it came within about 0.6 eV of the hops. Every energy here is DFT's, but which sites a saddle joins, and the stability of each point in other directions, rest on that corrected potential. An exchange that DFT didn't follow can still end far below the adatom's lowest site.", "left_out": "The energies have no zero-point or thermal part, and no spin–orbit coupling. The cell is neutral, and the surface has no defects but those named."}, "known_errors": ["No measurement on a strained, capped, alloyed or partly covered metal was compared. Against 87 measured barriers on flat faces, mostly of metals, r²SCAN+rVV10's median error is 26% (0.08 eV), more often too high than too low, which misses our mark of 20%. Between cases that share an adatom or a substrate and differ by over 0.1 eV, it has the right order in 169 of 186 pairs, with a mean error of 47% of the mean difference. The measurements have errors too, and those of different laboratories sometimes differ severalfold. On the 67 that all three have, the median errors are 25% in r²SCAN+rVV10, 26% in PBEsol and 19% in RPBE.", "Against 26 measured adsorption energies of metal atoms, nearly all on metals, r²SCAN+rVV10's median error is 26% (0.53 eV; always guessing the measured median gives 15%), and it binds too strongly in 21. That misses our mark of 10%.", "A harder search from other starts, begun on another potential, was made for 24 random cases of this sort. It changed none of 31 barriers by over 0.03 eV, and 2 more had a value in only one of the searches. Rearranged structures are only met by chance, and it met one over 0.1 eV below the usual search's lowest in 1 of those cases. In one its lowest site was 1.6 eV (20%) higher.", "In 15 random cases on flat metals, two more layers with a finer k-mesh and more vacuum changed barriers by a mean of 0.01 eV (2% of their mean size) and at most 0.03 eV, and adsorption energies by a mean of 0.04 eV (1% or less of their mean size) and at most 0.14 eV. In 1 case the larger cell gave no barrier. In one more the two cells' lowest sites were unlike structures, 2.8 eV apart.", "In 11 random cases on flat metals, a wider cell changed barriers by a mean of 0.01 eV (3% of their mean size) and at most 0.07 eV, and adsorption energies by a mean of 0.04 eV (1% of their mean size) and at most 0.11 eV. In one more the two cells' lowest sites were unlike structures, 1.1 eV apart."], "meanings": "An adsorption energy is from the clean slab and the free atom, and is negative where the atom binds. A barrier for hopping is the highest saddle on the lowest route that was found from the adatom's lowest site to a copy of it, less that site's energy. A structure counts as rearranged, and not as a site, if an atom of the slab has left its place, or if the adatom lies over 2 Å below where it would touch the slab from above (by covalent radii).", "energies_eV": {"barrier for hopping, in the easiest direction": {"r²SCAN+rVV10": 0.159, "PBEsol": 0.189, "RPBE": 0.163}, "adsorption energy": {"r²SCAN+rVV10": -3.992, "PBEsol": -4.219, "RPBE": -3.19}}, "agreement_between_methods": ["The barrier for hopping spans 0.030 eV among these 3 methods, or 18% of their mean size.", "The adsorption energy spans 1.029 eV among these 3 methods, or 27% of their mean size.", "They agree on the sign of each energy that more than one of them gives."], "rates_per_second": {"about": "At 25, 100, 250 and 400 °C, for crossing one copy of that saddle from the site that its barrier counts from, by transition-state theory with no tunnelling or recrossing. Every method takes r²SCAN+rVV10's prefactors, which treat the adatom alone, on a held slab, as a quantum harmonic oscillator. The prefactors haven't been checked against measurements, and an error of 0.1 eV in a barrier changes a rate 49-fold at 25 °C and 5.6-fold at 400 °C.", "hopping, in the easiest direction": {"prefactor": "2.3e12, 2.3e12, 2.3e12, 2.3e12 (from vibrations of 3.1, 3.4 and 7.1 THz at the site, and 4.6 and 7.1 THz across the saddle)", "note": "The barrier is under 3 kT from 400 °C in r²SCAN+rVV10 and RPBE. The motion is then no longer by separate hops, and the rate is only a scale.", "r²SCAN+rVV10": "4.7e9, 1.6e10, 6.7e10, 1.5e11", "PBEsol": "1.5e9, 6.4e9, 3.4e10, 8.7e10", "RPBE": "4.0e9, 1.4e10, 6.1e10, 1.4e11", "fastest_over_slowest": "3.2, 2.5, 1.9, 1.7"}}, "routes_in_r²SCAN+rVV10": {"barrier for hopping, in the easiest direction": "Routes of this height span the whole plane. On the corrected potential one of them has 2 moves, of 1.6 and 1.6 Å, and advances by (-1.4, -2.4) Å."}, "sites_and_saddles_in_r²SCAN+rVV10": {"lowest site": {"place": "an fcc hollow (above no atom of the second layer)", "nearest_neighbours_A": "2 Pt at 2.44, 1 Pt at 2.46", "height_over_the_clean_slab's_outermost_atom_A": 1.91, "most_displaced_atom_of_the_slab": "Pt, by 0.08 Å", "adatom's_Bader_charge_e": 0.67, "adatom's_Hirshfeld_moment_muB": 2.48, "cell's_moment_muB": 2.91, "change_in_the_work_function_eV": -0.82, "atoms_around_the_adatom_A": "Co 0.00 0.00 0.00; Pt -0.01 1.59 -1.85; Pt 1.38 -0.81 -1.84; Pt -1.41 -0.82 -1.84; Pt 2.71 1.56 -1.90; Pt -2.73 1.56 -1.90; Pt -0.01 -3.15 -1.90"}, "saddle of the hop": {"energy_over_the_lowest_site_eV": 0.159, "place": "a bridge", "nearest_neighbours_A": "2 Pt at 2.38", "height_over_the_clean_slab's_outermost_atom_A": 1.89, "most_displaced_atom_of_the_slab": "Pt, by 0.11 Å", "adatom's_Bader_charge_e": 0.67, "adatom's_Hirshfeld_moment_muB": 2.49, "cell's_moment_muB": 2.91, "change_in_the_work_function_eV": -0.82, "adatom's_rough_share_of_the_motion_along_the_path": 0.96, "atoms_around_the_adatom_A": "Co 0.00 0.00 0.00; Pt -0.74 1.23 -1.90; Pt 0.69 -1.26 -1.90; Pt 1.99 1.15 -1.79; Pt -2.04 -1.18 -1.79; Pt 0.66 3.52 -1.89; Pt 3.38 -1.19 -1.89; Pt -3.43 1.16 -1.89; Pt -0.71 -3.55 -1.89"}, "other site 1": {"energy_over_the_lowest_site_eV": 0.02, "place": "an hcp hollow (above an atom of the second layer)", "nearest_neighbours_A": "1 Pt at 2.44, 2 Pt at 2.45", "height_over_the_clean_slab's_outermost_atom_A": 1.9, "most_displaced_atom_of_the_slab": "Pt, by 0.07 Å", "adatom's_Bader_charge_e": 0.68, "adatom's_Hirshfeld_moment_muB": 2.5, "cell's_moment_muB": 2.98, "change_in_the_work_function_eV": -0.82, "atoms_around_the_adatom_A": "Co 0.00 0.00 0.00; Pt -1.38 0.80 -1.84; Pt 0.00 -1.61 -1.84; Pt 1.40 0.80 -1.84; Pt -2.72 -1.57 -1.88; Pt 0.01 3.14 -1.89; Pt 2.73 -1.57 -1.89"}}, "clean_surface": {"work_function_eV": {"r²SCAN+rVV10": 5.84, "PBEsol": 5.82, "RPBE": 5.56}, "top_layer's_d_band_centre_from_the_Fermi_level_eV": {"r²SCAN+rVV10": {"Pt": -2.44}}}, "free_atom": {"moment_muB": {"r²SCAN+rVV10": 3.0, "PBEsol": 3.0, "RPBE": 3.0}}, "run_times": ["r²SCAN+rVV10 relaxation of a bulk metal in the DFT code (1 atoms): 12 s on 8 vCPUs (AMD EPYC).", "r²SCAN+rVV10 relaxation of a clean slab (80 atoms): 810 s on 16 vCPUs (AMD EPYC).", "search for sites and paths on the learned potential PET-OMat-S v1.0.0 (81 atoms): 193 s on 8 vCPUs (AMD EPYC).", "r²SCAN+rVV10 single points that steer the search in the DFT code, 3 runs (81 atoms): 31 to 42 s each on one H100.", "search for sites and paths on the learned potential PET-OMat-S v1.0.0, corrected to the DFT points so far, 3 runs (81 atoms): 85 to 196 s each on 8 vCPUs (AMD EPYC, Intel Xeon).", "r²SCAN+rVV10 points that settle a minimum, and its search for lower states, in the DFT code, 2 runs (81 atoms): 95 to 126 s each on one H100.", "r²SCAN+rVV10 points that settle a saddle, and its search for lower states, in the DFT code (81 atoms): 98 s on one H100.", "r²SCAN+rVV10 single point of a clean slab, with the search for lower states, in the DFT code (80 atoms): 1,165 s on 16 vCPUs (AMD EPYC).", "r²SCAN+rVV10 states of a free atom in the DFT code (1 atoms): 275 s on 8 vCPUs (AMD EPYC).", "r²SCAN+rVV10 single points for the adatom's vibrations in the DFT code, 2 runs (81 atoms): 77 to 106 s each on one H100.", "PBEsol relaxation of a bulk metal in the DFT code (1 atoms): 8 s on 8 vCPUs (AMD EPYC).", "PBEsol relaxation of a clean slab, 2 runs (80 atoms): 22 to 259 s each on 16 vCPUs (AMD EPYC).", "PBEsol single point of a clean slab, with the search for lower states, in the DFT code (80 atoms): 334 s on 16 vCPUs (AMD EPYC).", "PBEsol states of a free atom in the DFT code (1 atoms): 26 s on 8 vCPUs (AMD EPYC).", "PBEsol points that settle a minimum, and its search for lower states, in the DFT code, 2 runs (81 atoms): 49 to 68 s each on one H100.", "PBEsol points that settle a saddle, and its search for lower states, in the DFT code (81 atoms): 57 s on one H100.", "RPBE relaxation of a bulk metal in the DFT code (1 atoms): 9 s on 8 vCPUs (AMD EPYC).", "RPBE relaxation of a clean slab, 2 runs (80 atoms): 24 to 276 s each on 16 vCPUs (AMD EPYC).", "RPBE single point of a clean slab, with the search for lower states, in the DFT code (80 atoms): 299 s on 16 vCPUs (AMD EPYC).", "RPBE states of a free atom in the DFT code (1 atoms): 30 s on 8 vCPUs (AMD EPYC).", "RPBE points that settle a minimum, and its search for lower states, in the DFT code, 2 runs (81 atoms): 57 to 83 s each on one H100.", "RPBE points that settle a saddle, and its search for lower states, in the DFT code (81 atoms): 46 s on one H100."]}